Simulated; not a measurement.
{"formula": "NiPtCu2", "space_group": "C2/m", "property": "magnetocrystalline anisotropy and orbital moments", "method": {"name": "r²SCAN with spin–orbit coupling, in the projected form, by second variation, summed by tetrahedra", "program": "dft", "known_error": "On 20 ferromagnetic metals in our tests, given their measured structures and orders, it had the measured easy direction for 16 and the anisotropy constant within a factor of two for 10, but another order can reverse its sign. r²SCAN has no unique form for spins that can tilt. On 60 random magnets with small cells, in the DFT code but with smearing, older PAW data and coarser k-meshes, the spin–orbit part in its multicollinear form, which we trust less, differed from the projected form's by a median of 21%, and had the other sign for 6. In the projected form, second variation came within 10% of self-consistent runs for 56 of the 58 of those that had both."}, "notes": ["With so heavy an element, second variation can be a third off a self-consistent result.", "The anisotropy is for 0 K, and includes the dipolar energy. We haven't tested the orbital moments against measurements."], "caution": "The crystal's structure or ground state is in some doubt; see the notes after the results.", "structure": {"cell": {"a": 8.574, "b": 2.646, "c": 4.416, "beta": 101.49}, "sites": [["Ni", "2a", 0, 0, 0], ["Pt", "2d", 0, 0.5, 0.5], ["Cu", "4i", 0.2539, 0, 0.7611]], "relaxed_in": "r²SCAN", "starting_structure": "a calculated one from the Alexandria database"}, "values": {"anisotropy_constant_MJ_per_m3": 0.45, "anisotropy_energy_meV_per_magnetic_atom": 0.14, "easy_axis": "[0.01 −0.46 1]", "hard_axis": "[1 0.12 0.38]", "direction_is_clear_of_the_k_point_error": true, "orbital_moments_μB": {"spins along [0.01 −0.46 1]": {"Ni": 0.02}, "spins along [−0.01 1 0.16]": {"Ni": 0.012}}}, "ground_state": {"method": "r²SCAN", "program": "dft", "energy_above_hull_meV_per_atom": 43, "magnetic_order": "antiferromagnetic", "kind_of_order_is_decided_in_this_method": false}, "notes_on_the_results": {"notes": ["In the calculated order, spins are opposed in all of the Ni–Ni pairs at 2.65 Å. The real crystal's pattern can be another.", "Spin–orbit coupling is added to the collinear state by second variation. In r²SCAN the spin moments within atomic spheres are Ni ±0.36 μB.", "The easiest direction is [0.01 −0.46 1]. Spins along [−0.01 1 0.16] cost 0.139 meV per magnetic atom more, and along [1 0.12 0.38], the hardest, 0.474. The barrier between the first two is K = 0.45 MJ/m³, to within about 0.03 from the k-points and how they are summed. The order has less symmetry than the crystal, and this is for the domain whose spins are reversed by the shortest step along [110] and kept by that along [1 −1 0].", "In meV per magnetic atom, the energy along [−0.01 1 0.16] less that along [0.01 −0.46 1] is made of +0.130 from spin–orbit coupling in second variation with smearing, +0.008 from removing the smearing and +0.001 from the dipolar fields between the atoms (without a sample's shape). Half the change in each element's spin–orbit energy is Ni +0.094, Pt −0.004, Cu +0.006. That splits what two elements cause together equally between them, and would add up to the first part if second order were exact.", "Orbital moments are means over a site's atoms, projected on orthogonalised (Löwdin) atomic orbitals, in second variation, and positive where parallel to the atom's spin.", "The dipolar part is summed over the spin density of the run without spin–orbit coupling. It leaves out each atom's field on itself, taking an atom to be all the points that lie nearest to it.", "In its projected form, r²SCAN sees the spin density only along the direction that is being tested, so a tilt of the spins away from that direction has no exchange field.", "The finest k-mesh has 13,230 points. The directions' energies are summed on it by tetrahedra, which have no smearing but converge more slowly with the k-mesh. The density, the spin and orbital moments and the elements' shares have a Gaussian smearing of 0.1 eV. The PAW data and the cutoff, of 627 eV, are the defaults of the DFT code.", "The remaining notes are on the crystal's structure and ground state.", "The magnetic order is undecided, since the lowest states are too close to rank with confidence. Only some starts reach its moments, and DFT often gives such a metal moments that the real one lacks, so this one's may not be real."]}, "run_times": {"this_property": ["r²SCAN single point (8 atoms, 490 k-points, spin-polarised): 60 s on 8 vCPUs (Intel Xeon).", "NumPy and SciPy, dipolar sum over the spin density: 4 s on 8 vCPUs (Intel Xeon).", "r²SCAN single point with force-theorem magnetic anisotropy, continued from the converged state, 2 runs (8 atoms, 490 k-points, spin-polarised): 13 min (3,920-point k-mesh for the non-self-consistent bands) and 26 min (13,230-point k-mesh for the non-self-consistent bands) on 8 vCPUs (Intel Xeon).", "Together these used 5.4 vCPU-hours."]}}